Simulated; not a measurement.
{"property": "XPS core-level shifts at a defect", "host": "zinc-blende ZnSe", "formula": "ZnSe", "space_group": "F-43m", "defect": "Se on a site of Zn", "symbol": "Se_Zn(+2)", "charge": 2, "series": ["Core-level shifts of the host's atoms around native defects in zinc-blende ZnSe"], "method": "Every value is calculated by DFT, and not measured, in the plane-wave PAW program VASP 6.6.1. The cell has 216 sites, on a lattice from r²SCAN in our DFT code, with one mean-value k-point, a cutoff of 320 eV, a finer grid for the density than usual and the PAW files Se_GW and Zn. The start is the lowest state of this charge in an earlier search of many sites, shapes and spins, in r²SCAN and HSE06. Its relaxation is in the meta-GGA r²SCAN, as a closed shell. That state's bonds, charges and core levels are used to choose at most three atoms, within 5.5 Å of the defect. On that structure, r²SCAN, the screened hybrid HSE06 and the GGA PBEsol give each one's binding energy as the difference of two total energies (ΔSCF), without and with a whole core hole. Its electron leaves the cell, the valence electrons relax, and the atoms and the other core electrons are held. The hole has no spin, and there is no spin–orbit coupling. Such an energy holds a constant of the PAW file, so only its shift is given, from a reference in the same supercell. Our own code aligns each cell with the perfect one by its far atoms' core levels, and takes out the potential of a charged defect's images, as Kumagai and Oba's point charges (Phys. Rev. B 89, 195205) in the crystal's calculated static permittivity. Bader charges are from critic2, with the smooth valence density summed in the whole density's basins, so they can differ from all-electron ones. The warm-ups start from neutral atoms' density, which in a charged cell draws a harmless warning from VASP's mixer (BRMIX).", "definitions": "A positive shift is to a higher binding energy. It's that between two peaks of one sample, with one Fermi level, in the limit of few defects. A defect that moves the Fermi level also moves all the peaks together, which isn't counted. A charged defect's own potential is counted, with no screening by free carriers or by a nearby defect of the other sign. The initial-state part is from the Kohn–Sham core level in the ground state, and the screening part is the rest, which is negative where the electrons screen the hole better than at the reference. The final state is the one that an SCF with a closed shell reached, and there are no satellites, widths or intensities. Few atoms lie beside a dilute defect, so a shift doesn't show that its peak could be seen. A small v is a vacancy.", "lab_check": "This method missed its lab check, whose mark was a mean miss of 25%. On 36 shifts of a host's atom with one or two known bonds changed, r²SCAN's mean miss was 0.63 eV, or 56% of the measured shifts' mean size (59% in HSE06 and 52% in PBEsol). Of the 34 that were measured at 0.3 eV or more, it gave 33 the right sign and 1 almost no shift, but it gave the smaller shift of Si–H in silicon the wrong sign. All are lines of O, C, Si, Ge or As, so no metal's line was checked, and none was measured at a lone defect in a bulk crystal. They are of the same bond at a surface, at an interface or in a film, where its strain, screening and charge differ. Our shift was too large in 13 of the 14 where our defect was charged (mostly O–H), and too small in 15 of the 22 where it was neutral. On 6 shifts between two forms of a guest, mostly in heavily doped or implanted samples, r²SCAN's mean miss was 2.55 eV (89%), with every sign right. Most of that miss is from two shifts in SiO₂ between forms of opposite charge, which it made about 2.5 times too large.", "known_error": "In our tests in r²SCAN, a cell about twice as large moved 35 shifts at 16 charged defects by a mean 0.02 eV (1.5% of their mean size) and at most 0.08, and 12 shifts at 6 neutral ones by a mean 0.04 eV (6%) and at most 0.15, at a deep defect in silicon. A cutoff of 600 eV with harder PAW files for the light elements moved 20 shifts by a mean 0.01 eV (0.7%). Like atoms' core levels in the perfect cells differ by up to 0.04 eV, and mostly by under 0.01, so a shift of under 0.1 eV means little. Searching 47 defects again, with three times the random moves, found a state that was over 0.1 eV lower at 5 of their 154 stable charges (3%), all in oxides.", "lines": [{"line": "Se 3d", "atom": "Se1", "which": "part of the defect itself, on no site of Se's own or sharing one", "neighbours_in_r²SCAN": "4 Se at 2.56 to 2.60 Å", "Bader_charge_in_r²SCAN_e": 0.36, "against": "the line of Se in the perfect crystal", "no_value": {"r²SCAN": "With the core hole, the far atoms feel about half of the usual charge or less, by a rough test of ours. So unless a filled defect level is only polarised, the valence band may have given the defect much of an electron, leaving a hole spread over the cell, whose energy this cell can't give."}}, {"line": "Zn 2p", "atom": "Zn9", "which": "of the Zn at and around the defect, the one with the largest initial-state shift, which is on or near a site of its own, 4.1 Å from the nearest part of the defect", "neighbours_in_r²SCAN": "4 Se at 2.43 to 2.55 Å", "Bader_charge_in_r²SCAN_e": 0.8, "against": "the line of Zn in the perfect crystal", "shift_eV": {"r²SCAN": 0.71, "HSE06": 0.74, "PBEsol": 0.67}, "agreement_between_methods": "The three methods agree on the sign. They span 0.07 eV, or 10% of their mean size.", "parts_in_r²SCAN_eV": {"initial_state": 0.77, "screening": -0.06}, "alignment_and_images_included_in_r²SCAN_eV": 0.49, "reference_sites_in_r²SCAN": [{"neighbours": "4 Se at 2.45 Å", "Bader_charge_e": 0.8}]}], "structure_in_r²SCAN": {"shape": "One Se lies on a 4-fold site of Zn, with 4 Se at 2.56 to 2.60 Å.", "largest_force_eV_per_Å": 0.03, "triplet_above_the_closed_shell_at_this_structure_and_k_point_eV": 1.11, "nearest_and_most_shifted_atoms": {"columns": "atom, x, y and z (Å from the defect's middle), Bader charge (e), and initial-state shift (eV; Se 3d and Zn 2p) from its own site in the perfect crystal, or for one of the defect's own atoms from its reference", "rows": ["Se1 0.000 0.000 0.000 +0.36 +3.79", "Se2 -1.479 -1.483 1.480 -0.51 +1.61", "Se3 -1.506 1.500 -1.502 -0.53 +1.51", "Se4 1.502 -1.507 -1.501 -0.53 +1.51", "Se5 1.502 1.501 1.508 -0.53 +1.51", "Zn6 -2.899 0.082 2.901 +0.80 +0.77", "Zn7 0.072 2.901 -2.901 +0.80 +0.75", "Zn8 0.086 -2.902 2.902 +0.80 +0.77", "Zn9 -2.900 -2.904 -0.085 +0.80 +0.77", "Zn10 2.904 2.901 -0.069 +0.80 +0.75", "Zn11 2.904 0.070 -2.902 +0.80 +0.75", "Zn12 -2.900 2.908 0.068 +0.80 +0.75", "Zn13 -0.066 2.908 2.903 +0.80 +0.75", "Zn14 -2.901 -0.071 -2.910 +0.80 +0.75", "Zn15 -0.066 -2.904 -2.909 +0.80 +0.75", "Zn16 2.910 -2.903 0.068 +0.80 +0.75"]}, "primitive_cell_Å": ["2.8333 -2.8333 0.0000", "-2.8333 0.0000 -2.8333", "2.8333 2.8333 0.0000"], "supercell_matrix": [[-3, 0, 3], [-3, 0, -3], [-3, -6, -3]], "nearest_image_Å": 17}, "run_times": ["r²SCAN relaxation in VASP, with core levels and a triplet's single point (216 atoms): 2,046 s on 16 vCPUs (AMD EPYC).", "r²SCAN relaxation of the perfect cell in VASP, with core levels (216 atoms): 1,270 s on 16 vCPUs (AMD EPYC).", "r²SCAN single point in VASP, and its Bader charges in critic2, 2 runs (216 atoms): 962 to 2,131 s each on 16 vCPUs (AMD EPYC).", "r²SCAN single points without a core hole and with each, in VASP, from a semilocal warm-up, 3 runs (216 atoms): 1,303 to 1,737 s each on 16 vCPUs (Intel Xeon).", "HSE06 single point without a core hole, in VASP, from a semilocal warm-up, 2 runs (216 atoms): 5,870 to 6,090 s each on 16 vCPUs (AMD EPYC, Intel Xeon).", "HSE06 single point with a core hole, in VASP, from a semilocal warm-up, 2 runs (216 atoms): 5,481 to 6,619 s each on 16 vCPUs (AMD EPYC, Intel Xeon).", "PBEsol single points without a core hole and with each, in VASP, from a semilocal warm-up, 2 runs (216 atoms): 1,266 to 1,422 s each on 16 vCPUs (AMD EPYC, Intel Xeon).", "PBEsol single point without a core hole, in VASP, from a semilocal warm-up (216 atoms): 450 s on 16 vCPUs (AMD EPYC)."]}